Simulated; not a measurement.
{"material": "amorphous Ta₆₄Zr₂₂Si₁₄ oxide", "family": "optical oxide films and glasses", "design": {"base": "Ta", "second": "Si", "second_percent": 14, "third": "Zr", "third_percent": 22, "fourth": null, "fourth_percent": 0}, "nominal_atomic_percent": {"O": 69.88, "Si": 4.22, "Ta": 19.28, "Zr": 6.63}, "method": "One cell of this glass, which learned potentials quenched from the melt and DFT then relaxed. One cell's values scatter about the glass's. Springs kept the hot anions from pairing. So fast a quench leaves more disorder than a real glass has, and the composition may really crystallise or unmix. VASP then calculated the cells in r²SCAN+rVV10 at one k-point, without spin. A cell counts as relaxed if no force is over 0.15 eV/Å. A learned potential proposes how the ions follow a strain or a field, and directions in which it slides are pinned. That can leave one cell's modulus a fifth too high. The moduli are Voigt's averages, an upper bound. Neighbours are counted within 1.32 times the cation's usual distance to its three nearest anions, and their means are over the cations. The mean bond length averages each kind of bond's median. The formation energy is from the elements' crystals and molecules, whose runs had their own cutoff and k-meshes, with no correction. The electrons' responses are plain r²SCAN's. The spectrum is of independent electrons on a finer mesh, with the empty bands raised by HSE06's shift. Tauc's line is fitted where α is 30,000 to 200,000 per cm, and no gap is given where it ends well below the cells' lowest transitions. The index is at 633 nm, from ε∞ in a finite field, with that spectrum's dispersion.", "check_against_measurements": {"summary": "Against measurements on dense films and bulk glasses of oxides and oxynitrides, this method's mean error, and its root-mean-square error in a change, were: density 1% low and 5% (45 cases); Young's modulus 18% low and 21% (29 cases); index 1% high and 3% (34 cases); dielectric constant κ 3% low and 37% (76 cases); Tauc gap 13% low and 23% (31 cases, and 1 with no value). Over amorphous materials of all sorts, they were 1% high and 2% for 50 bond lengths, and 1% high and 13% for 53 coordination numbers. No formation energy or thermal conductivity was compared.", "properties": {"density": {"bar": "met", "least_change_taken_as_resolved": "12%"}, "Young's modulus": {"bar": "missed, with an error in a change of 21% (23% among films), against a bar of 11% and 64% for predicting no change", "least_change_taken_as_resolved": "26%"}, "refractive index": {"bar": "missed, with an error in a change of 4.1% among films, against a bar of 3.5% and 19% for predicting no change", "least_change_taken_as_resolved": "7%"}, "dielectric constant κ": {"bar": "missed, with an error in a change of 37% (45% among films), against a bar of 15% and 90% for predicting no change", "least_change_taken_as_resolved": "57%"}, "Tauc gap": {"bar": "missed, with an error in a change of 23%, against a bar of 9% and 39% for predicting no change", "least_change_taken_as_resolved": "26%"}, "mean bond length": {"bar": "missed, with an error in a change of 2.7% among films, against a bar of 2% and 22% for predicting no change", "least_change_taken_as_resolved": "4%"}, "mean coordination number": {"bar": "missed, with an error in a change of 13% (15% among films), against a bar of 10% and 69% for predicting no change", "least_change_taken_as_resolved": "17%"}}}, "atoms_in_the_cell": {"O": 67, "Si": 4, "Ta": 18, "Zr": 7}, "density_g_per_cm3": 6.145, "youngs_modulus_gpa": 83.407, "mean_coordination": 5.483, "mean_bond_length_angstrom": 1.952, "formation_energy_ev_per_atom": -3.123, "static_dielectric_constant": 15.855, "refractive_index": 1.989, "tauc_gap_ev": 4.868, "bulk_modulus_gpa": 58.089, "shear_modulus_gpa": 33.08, "electronic_dielectric_constant": 3.813, "hse06_gap_between_levels_at_gamma_ev": 4.703, "failures": [], "structure_from_the_learned_potential": {"cubic_cell_side_angstrom": 11.109, "positions_angstrom": {"O": [[0.713, 2.028, 8.211], [0.541, 1.565, 0.39], [1.646, 5.376, 4.611], [4.815, 10.382, 9.887], [7.645, 2.558, 7.734], [0.341, 9.645, 6.748], [5.59, 8.386, 6.528], [9.437, 8.486, 8.363], [4.716, 7.218, 0.386], [4.618, 2.255, 6.756], [10.515, 4.345, 9.958], [0.2, 5.885, 7.411], [0.435, 10.724, 9.373], [7.341, 8.237, 0.395], [6.112, 1.654, 9.91], [9.862, 7.596, 5.871], [6.474, 5.66, 6.312], [10.861, 1.138, 5.84], [3.865, 6.142, 6.879], [3.735, 10.739, 2.247], [4.242, 7.662, 8.984], [0.99, 10.159, 1.589], [2.548, 6.214, 10.569], [9.074, 8.674, 2.445], [0.17, 1.79, 3.372], [6.442, 10.84, 7.823], [4.324, 4.131, 0.429], [5.687, 8.628, 2.689], [6.644, 8.014, 8.741], [1.834, 3.472, 10.321], [2.058, 0.394, 6.841], [5.729, 10.929, 4.152], [5.914, 5.45, 2.411], [4.497, 1.365, 0.576], [7.929, 6.144, 4.145], [7.437, 4.075, 10.859], [3.587, 9.729, 7.4], [9.623, 3.362, 1.278], [3.986, 2.156, 3.175], [9.283, 6.195, 1.226], [3.034, 8.123, 2.445], [0.622, 7.456, 1.286], [1.812, 7.75, 6.641], [8.612, 6.274, 9.8], [9.863, 8.553, 0.137], [6.555, 10.806, 1.524], [10.476, 6.942, 3.243], [9.482, 1.826, 9.879], [2.698, 8.859, 10.794], [0.701, 7.917, 9.218], [1.985, 2.516, 5.163], [1.624, 3.897, 1.962], [5.653, 4.839, 8.542], [9.253, 0.115, 7.666], [1.365, 8.586, 4.228], [1.682, 11.04, 4.411], [9.276, 0.296, 1.574], [2.476, 3.854, 7.511], [3.706, 9.436, 4.785], [7.585, 8.917, 4.72], [6.477, 2.252, 2.155], [3.535, 1.471, 9.141], [6.813, 3.549, 4.975], [8.12, 10.291, 10.245], [3.182, 5.715, 2.381], [4.384, 4.5, 4.663], [5.142, 7.003, 4.338]], "Si": [[4.667, 0.85, 10.161], [3.512, 7.535, 10.434], [10.108, 7.574, 1.598], [0.908, 1.35, 4.772]], "Ta": [[10.4, 1.747, 1.725], [2.254, 9.858, 2.874], [9.073, 4.868, 11.058], [5.211, 0.814, 2.623], [4.77, 7.012, 2.252], [5.279, 9.492, 8.22], [2.564, 4.6, 0.463], [6.162, 5.191, 4.344], [8.03, 9.895, 1.03], [2.285, 9.573, 6.03], [11.062, 0.219, 7.587], [8.947, 7.639, 4.301], [11.044, 7.743, 7.531], [8.259, 8.109, 9.775], [2.919, 2.055, 7.43], [0.1, 2.574, 9.889], [5.679, 8.981, 4.603], [5.428, 6.475, 7.716]], "Zr": [[2.87, 3.732, 3.668], [6.233, 3.519, 6.924], [1.472, 6.87, 3.157], [1.981, 5.564, 6.572], [5.937, 3.002, 0.472], [7.879, 0.926, 8.856], [0.761, 9.248, 10.725]]}}, "structure_relaxed_by_dft": {"cubic_cell_side_angstrom": 11.114, "positions_angstrom": {"O": [[0.731, 2.032, 8.206], [0.582, 1.519, 0.36], [1.662, 5.38, 4.632], [4.825, 10.369, 9.891], [7.665, 2.553, 7.725], [0.34, 9.652, 6.774], [5.599, 8.373, 6.521], [9.417, 8.475, 8.382], [4.707, 7.277, 0.385], [4.624, 2.261, 6.743], [10.501, 4.349, 9.888], [0.184, 5.9, 7.443], [0.413, 10.745, 9.383], [7.342, 8.251, 0.426], [6.116, 1.632, 9.895], [9.868, 7.617, 5.886], [6.453, 5.655, 6.294], [10.854, 1.138, 5.845], [3.864, 6.125, 6.875], [3.724, 10.736, 2.248], [4.226, 7.66, 8.973], [0.961, 10.182, 1.628], [2.545, 6.247, 10.574], [9.084, 8.674, 2.439], [0.279, 1.812, 3.38], [6.448, 10.837, 7.819], [4.322, 4.14, 0.413], [5.706, 8.659, 2.68], [6.631, 7.997, 8.759], [1.806, 3.511, 10.344], [2.04, 0.373, 6.855], [5.714, 10.952, 4.162], [5.934, 5.478, 2.388], [4.493, 1.358, 0.567], [7.927, 6.168, 4.144], [7.469, 4.025, 10.864], [3.608, 9.734, 7.396], [9.709, 3.326, 1.23], [3.923, 2.128, 3.201], [9.337, 6.164, 1.217], [3.037, 8.123, 2.469], [0.639, 7.482, 1.298], [1.81, 7.75, 6.665], [8.585, 6.266, 9.821], [9.865, 8.534, 0.135], [6.569, 10.866, 1.531], [10.485, 6.943, 3.249], [9.503, 1.814, 9.846], [2.689, 8.903, 10.787], [0.691, 7.948, 9.246], [2.016, 2.495, 5.25], [1.617, 3.9, 1.974], [5.653, 4.817, 8.531], [9.229, 0.059, 7.647], [1.361, 8.57, 4.252], [1.689, 11.026, 4.438], [9.318, 0.291, 1.58], [2.479, 3.868, 7.549], [3.702, 9.425, 4.782], [7.587, 8.944, 4.702], [6.41, 2.305, 2.179], [3.534, 1.462, 9.125], [6.835, 3.556, 4.956], [8.129, 10.297, 10.263], [3.176, 5.722, 2.349], [4.388, 4.506, 4.608], [5.141, 7.016, 4.318]], "Si": [[4.662, 0.839, 10.149], [3.503, 7.57, 10.429], [10.119, 7.567, 1.605], [0.93, 1.341, 4.809]], "Ta": [[10.485, 1.719, 1.734], [2.252, 9.856, 2.896], [9.099, 4.84, 11.047], [5.189, 0.827, 2.631], [4.784, 7.035, 2.248], [5.295, 9.48, 8.222], [2.57, 4.638, 0.481], [6.175, 5.198, 4.322], [8.036, 9.924, 1.046], [2.281, 9.573, 6.047], [11.046, 0.232, 7.601], [8.953, 7.665, 4.308], [11.035, 7.764, 7.555], [8.25, 8.102, 9.811], [2.912, 2.066, 7.405], [0.123, 2.579, 9.892], [5.675, 8.998, 4.599], [5.43, 6.471, 7.716]], "Zr": [[2.837, 3.724, 3.685], [6.244, 3.516, 6.911], [1.474, 6.861, 3.169], [1.965, 5.573, 6.607], [5.929, 2.998, 0.448], [7.894, 0.924, 8.843], [0.751, 9.283, 10.749]]}}, "run_times": ["melt and quench on the learned potential PET-MAD-S 1.6 (with VASP's single points, to correct its pressure), 6 runs (96 to 103 atoms): 7,499 to 8,879 s each on 4 vCPUs (AMD EPYC).", "r²SCAN+rVV10 relaxation in VASP, 6 runs (96 to 103 atoms): 305 to 754 s each on 16 vCPUs (AMD EPYC, Intel Xeon).", "r²SCAN response to a field in VASP, 4 runs (96 to 103 atoms): 2,306 to 4,121 s each on 16 vCPUs (AMD EPYC).", "r²SCAN+rVV10 force constants in VASP, 4 runs (96 to 103 atoms): 474 to 856 s each on 16 vCPUs (AMD EPYC, Intel Xeon).", "r²SCAN+rVV10 elastic constants in VASP, 6 runs (96 to 103 atoms): 1,081 to 1,555 s each on 16 vCPUs (AMD EPYC).", "HSE06 levels in VASP, 4 runs (96 to 103 atoms): 205 to 384 s each on 16 vCPUs (AMD EPYC, Intel Xeon).", "r²SCAN optical spectrum in VASP, 4 runs (96 to 103 atoms): 572 to 1,172 s each on 16 vCPUs (AMD EPYC, Intel Xeon).", "r²SCAN response to a field in VASP (again, by damped steps, as the Born charges had missed their sum rule) (96 atoms): 2,810 s on 16 vCPUs (AMD EPYC)."]}